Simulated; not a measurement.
{"formula": "LiCoCl3", "space_group": "P2_1/m", "property": "effective masses", "method": {"name": "r²SCAN+U+rVV10 without spin–orbit coupling or phonons, as the bare bands' conductivity masses, averaged over each edge's carriers at 300 K", "program": "The DFT code and BoltzTraP2 26.3.1"}, "notes": ["The layers lie in the ab plane.", "A carrier's mass is the harmonic mean over directions.", "The distance to the next band is the least at one k-point, among the states within 0.1 eV of the edge.", "The masses are averaged over magnetic domains.", "The moments are held in their order, which a real crystal may have lost at 300 K. Another order, even of nearly the same energy, can halve or double a heavy mass.", "Values are capped at 50 mₑ. A heavier mass is only rough, and the interpolation's noise can make it far too light.", "These masses can depend strongly on the U, and with the same U two codes differed by a quarter in one of our tests. Real carriers in such a crystal may hop as small polarons, which are left out.", "The remaining notes are on the crystal's structure and ground state.", "In our tests on five chlorides and bromides, the gap in r²SCAN with a U was up to 1.5 eV too narrow.", "r²SCAN+U+rVV10 can choose the wrong magnetic order, or give one to a crystal that really has none."], "caution": "Some of these results are doubtful; see the notes after them.", "structure": {"cell": {"a": 7.041, "b": 3.653, "c": 8.849, "beta": 100.72}, "sites": [["Li", "2e", 0.1817, 0.25, 0.1314], ["Co", "2e", 0.2949, 0.25, 0.6951], ["Cl", "2e", 0.068, 0.25, 0.8486], ["Cl", "2e", 0.5908, 0.25, 0.8446], ["Cl", "2e", 0.7467, 0.25, 0.4639]], "relaxed_in": "r²SCAN+U+rVV10 (U = 2.3 eV on Co)", "starting_structure": "a calculated one from the Alexandria database"}, "values": {"electron_mass_mₑ": 33, "electron_masses_by_direction_mₑ": {"at 9° from [101]": 20, "along b": 37, "at 4° from [10−1]": "over 50"}, "electron_mass_within_layers_mₑ": 35, "electron_density_of_states_mass_mₑ": 19, "effective_density_of_conduction_states_at_300_K_per_cm3": 2.1e+21, "distance_to_the_next_conduction_band_of_its_spin_eV": 0.01, "hole_mass_mₑ": 3.4, "hole_masses_by_direction_mₑ": {"at 4° from c": 2.1, "along b": 3.2, "at 4° from the normal to the bc plane": 9.1}, "hole_mass_within_layers_mₑ": 4.7, "hole_density_of_states_mass_mₑ": 3.3, "effective_density_of_valence_states_at_300_K_per_cm3": 1.5e+20, "distance_to_the_next_valence_band_of_its_spin_eV": 0.09}, "ground_state": {"method": "r²SCAN+U+rVV10", "program": "dft", "energy_above_hull_meV_per_atom": 62, "magnetic_order": "antiferromagnetic"}, "notes_on_the_results": {"notes": ["Electrons: 20.5 mₑ at 9° from [101], 36.6 along b and 68 at 4° from [10−1], with a harmonic mean of 33.0. Within the layers the mass runs from 34.3 mₑ along a to 36.6 along b, with a harmonic mean of 35.4. Their density-of-states mass, with all bands and valleys, is 18.9 mₑ. At the edge's own wavevector, the next band of its spin lies 0.06 eV higher. Among the states within 0.1 eV of the edge, that vertical distance falls to about 0.01 eV.", "The magnetic cell is twice as large as the crystal's primitive cell. That folds the bands, so the next band can be the same one, brought from another wavevector.", "The remaining notes are on the crystal's structure and ground state.", "The crystal's relaxation moved far from the starting structure."], "on_the_method": {"known_error": "We have no test on magnets or on bands as narrow as its electrons' and holes', whose masses depend strongly on the functional and the U, and whose real carriers often hop as small polarons."}}, "run_times": {"this_property": ["r²SCAN+U+rVV10 single point with band energies, 6 runs (20 atoms, 100 k-points, spin-polarised): from 22 s (bands at 14 k-points) to 2.3 min (bands at 320 k-points) on 16 vCPUs, summing to 6.5 min.", "BoltzTraP2, band interpolation and Boltzmann transport (20 atoms, 24 bands, 330 irreducible k-points): 14 s on 4 vCPUs (AMD EPYC).", "Together these used 1.7 vCPU-hours."]}}